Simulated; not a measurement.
{"material": "amorphous SiO₂/largely crystalline HfO₂ with an oxide layer of 75% Li and 25% Y", "family": "dipole layers between amorphous silica and largely crystalline hafnia", "design": {"dopant": "Y", "codopant": "Li", "share": 75}, "added_cations_1e14_per_cm2": {"Li": 5.44, "Y": 1.81}, "method": "Learned potentials made this structure. NEP89 quenched the two films, and PET-MAD relaxed them, and then, with every mass set to 25 u, melted the middle of the stack at 5000 K, held it at 3200 K for 4.5 ps, cooled it to 1400 K in 9 ps and then to 100 K, and relaxed it. r²SCAN at 500 eV (PAW, Γ point, dipole correction) then relaxed it for up to 12 steps, towards 0.12 eV/Å. Atoms tagged 0 stayed where the potentials put them, and those tagged 2 moved as one body. The undoped stacks' and crystalline oxides' values were calculated beforehand in the DFT code, with the same PAW files. A threshold shift is the vacuum step of a blank, which is the same stack with a layer of HfO₂, less this stack's.", "check_against_measurements": "This method missed its check: for six elements, differences between mean shifts were 0.32 V off, where 0.25 was allowed and predicting no change gives 0.44. That supports a large change's direction, and not its size. The other quantities are unchecked. No measured shift was compared for Li. Measured with Y alone, in other stacks: −0.14 V for 0.1 nm of its oxide, and −0.22 V for 0.7 nm (Zheng et al., IEEE Transactions on Electron Devices, 2022).", "limits": "There is no silicon channel, gate metal or fixed charge, and the layer was put at the interface by hand. The potentials have no explicit long-range electrostatics. PET-MAD's energies favour large dipoles more than r²SCAN's do, so it probably exaggerates differences between layers. The slab's free faces can set its gap. The melt's height is fixed by an assumed volume for each oxide, which the added thickness mostly repeats.", "note": "This is one small glass. Its step scatters from glass to glass by 0.6 to 1.2 V, depending on the layer, so only the mean of many is a prediction. A state's shares are as the DFT code divides it among the atoms, and another division would give other shares.", "zero_of_the_shifts": "The blank only adds HfO₂ to HfO₂, which should shift nothing, yet its vacuum step lies 0.26 ± 0.05 V from that of the stack with no layer, for an unknown cause. So the zero of these shifts is unsure by about that much, and those from the blank were mostly more negative than the measured ones.", "threshold_shift_of_all_cells_V": {"mean": -0.751, "standard_error": 0.082, "cells": 127, "mean_from_the_stack_with_no_layer": -0.49}, "r2SCAN": {"vacuum_step_hafnia_less_silica_eV": -1.761, "slab_gap_eV": 4.108, "highest_filled_state_shares": {"O": 0.94, "Si": 0.04, "Hf": 0.0, "Li": 0.02, "Y": 0.0}, "lowest_empty_state_shares": {"O": 0.39, "Si": 0.0, "Hf": 0.61, "Li": 0.0, "Y": 0.0}, "threshold_shift_V": 0.059, "largest_force_left_eV_per_angstrom": 0.235, "dopants": {"Li": {"effective_coordination_number": 3.0, "oxygen_bond_angstrom": 1.948, "share_of_its_oxygens_on_Si": 0.62, "share_of_its_oxygens_on_Hf": 0.44}, "Y": {"effective_coordination_number": 5.0, "oxygen_bond_angstrom": 2.253, "share_of_its_oxygens_on_Si": 0.55, "share_of_its_oxygens_on_Hf": 0.73}}, "Si_O_Si_bridges": 41, "oxygens_on_one_Si": 14, "O_O_bonds": 0}, "structure_from_the_learned_potentials": {"cell_angstrom": [10.5, 10.5, 28.0], "elements": "O O O O O Si Si Si Si O Si Si O O O O O O O O Si Si O O Si Si O O O O Si O O Si Si O O Si O O Si Si Si Si O Si O O O O O O Si Si O O O Si O O O O O Si O O O O O Si O O Hf O Hf Hf Hf Hf O O O O O O O O O O O Hf O O O O O O O O O O O O O O Hf Hf Hf O O O O O Hf Hf Hf O O O O O Hf Hf Hf Hf Hf Hf O Hf O Hf Hf O O O O O Hf Hf O O Hf O O O Li O Li Li Li O O O Li O Li Y Y O", "tags": "01101001111001001110010101100011110000111111101110000111000000000011100122111121112121122122212112121221121221212121121212212222112211112122211211111111111111", "positions_angstrom": [[1.5, 6.109, 8.718], [7.346, 3.057, 15.028], [9.15, 7.923, 12.608], [9.453, 1.032, 5.391], [2.046, 4.788, 13.127], [4.208, 8.184, 6.396], [9.647, 2.476, 6.186], [2.463, 6.175, 13.909], [10.437, 7.37, 11.755], [5.787, 7.274, 11.734], [8.203, 4.448, 9.56], [3.072, 6.487, 8.585], [7.533, 4.379, 8.088], [9.648, 9.572, 14.78], [8.498, 3.562, 5.773], [2.8, 2.696, 7.71], [2.223, 1.649, 9.977], [0.759, 3.103, 11.69], [8.911, 7.014, 15.073], [9.347, 2.106, 7.749], [7.524, 4.675, 6.501], [0.506, 4.392, 12.637], [7.769, 8.031, 7.83], [3.067, 2.106, 12.538], [6.704, 9.218, 7.86], [10.455, 6.487, 8.97], [8.205, 3.027, 10.326], [3.265, 4.152, 5.626], [8.193, 6.123, 6.117], [9.105, 8.671, 5.59], [1.792, 1.806, 11.564], [1.549, 1.362, 17.117], [9.068, 0.601, 9.942], [7.978, 1.507, 10.899], [9.963, 10.041, 5.903], [0.976, 9.902, 5.383], [5.645, 8.907, 6.675], [2.952, 1.328, 8.575], [4.449, 9.943, 11.323], [1.128, 0.422, 11.962], [6.505, 5.759, 11.855], [4.278, 6.607, 11.556], [8.677, 8.371, 14.118], [3.514, 4.179, 15.704], [9.654, 5.106, 9.251], [2.338, 2.895, 6.154], [8.287, 1.302, 12.445], [3.58, 6.734, 10.125], [7.358, 5.449, 10.532], [3.351, 7.867, 7.749], [0.69, 3.065, 6.022], [9.98, 10.101, 7.525], [4.397, 5.188, 6.264], [5.268, 10.488, 10.07], [5.941, 9.206, 9.286], [4.949, 5.08, 11.761], [5.934, 4.643, 6.061], [2.359, 10.478, 5.998], [3.961, 5.355, 7.832], [3.424, 9.337, 5.576], [2.252, 0.192, 7.63], [2.692, 1.472, 5.404], [4.458, 0.77, 8.839], [8.807, 7.499, 6.723], [10.143, 7.243, 7.586], [4.354, 6.725, 5.649], [10.114, 7.556, 10.142], [0.063, 5.752, 11.866], [6.482, 1.004, 10.534], [9.003, 0.622, 8.306], [7.481, 0.161, 7.877], [1.141, 8.34, 12.049], [4.023, 4.994, 22.188], [5.173, 3.243, 22.613], [7.993, 8.482, 18.451], [8.273, 4.786, 14.8], [0.125, 6.674, 16.376], [2.483, 8.446, 18.465], [10.423, 3.252, 22.617], [3.83, 9.897, 17.918], [7.14, 1.318, 16.859], [1.885, 3.246, 18.808], [2.731, 3.25, 22.564], [6.922, 3.294, 18.732], [5.494, 4.994, 20.799], [9.252, 6.925, 17.941], [1.415, 5.193, 17.028], [5.493, 8.496, 20.796], [10.42, 10.251, 22.612], [8.362, 1.396, 18.463], [7.978, 10.25, 22.562], [8.02, 8.5, 20.605], [5.494, 1.497, 20.794], [9.801, 1.659, 16.049], [2.728, 10.247, 22.559], [1.611, 10.244, 19.07], [6.596, 8.593, 17.063], [2.772, 1.502, 20.604], [2.197, 3.244, 15.55], [2.771, 8.501, 20.6], [9.918, 4.165, 13.811], [5.17, 10.246, 22.609], [5.168, 6.744, 22.612], [1.208, 6.841, 14.628], [5.598, 10.36, 17.076], [1.359, 10.252, 21.086], [2.904, 1.302, 18.528], [8.022, 4.998, 20.607], [10.419, 6.748, 22.613], [4.15, 4.371, 17.215], [7.976, 6.753, 22.562], [1.037, 8.445, 16.974], [6.612, 3.246, 21.087], [0.513, 3.192, 16.984], [1.362, 3.253, 21.088], [3.842, 6.963, 18.143], [6.946, 6.655, 18.987], [8.023, 1.502, 20.606], [6.863, 10.34, 18.996], [7.98, 3.25, 22.564], [8.194, 5.034, 18.322], [4.021, 8.495, 22.185], [9.271, 8.499, 22.19], [6.031, 3.134, 16.709], [6.608, 6.746, 21.088], [9.274, 4.998, 22.191], [2.727, 6.751, 22.555], [4.026, 1.496, 22.188], [9.543, 4.767, 16.49], [0.382, 10.374, 16.28], [6.61, 10.247, 21.087], [0.243, 8.501, 20.8], [4.68, 3.238, 15.058], [9.525, 3.114, 18.45], [4.652, 1.785, 17.637], [6.966, 5.013, 16.699], [9.275, 1.501, 22.191], [2.793, 5.274, 18.507], [0.244, 1.505, 20.8], [2.772, 4.996, 20.602], [1.357, 6.75, 21.084], [1.462, 6.743, 19.062], [9.281, 10.13, 17.961], [0.242, 5.0, 20.798], [0.896, 9.694, 13.404], [3.353, 7.019, 12.812], [2.582, 9.487, 11.557], [5.888, 9.084, 12.619], [5.646, 6.846, 17.514], [7.219, 5.476, 13.234], [5.204, 0.329, 15.214], [3.536, 5.645, 15.013], [3.815, 3.774, 12.567], [1.766, 10.424, 14.9], [10.392, 10.0, 10.969], [7.985, 0.911, 14.549], [3.338, 1.334, 14.579], [7.308, 9.195, 13.975]]}, "structure_after_r2SCAN": {"cell_angstrom": [10.5, 10.5, 28.0], "elements": "O O O O O Si Si Si Si O Si Si O O O O O O O O Si Si O O Si Si O O O O Si O O Si Si O O Si O O Si Si Si Si O Si O O O O O O Si Si O O O Si O O O O O Si O O O O O Si O O Hf O Hf Hf Hf Hf O O O O O O O O O O O Hf O O O O O O O O O O O O O O Hf Hf Hf O O O O O Hf Hf Hf O O O O O Hf Hf Hf Hf Hf Hf O Hf O Hf Hf O O O O O Hf Hf O O Hf O O O Li O Li Li Li O O O Li O Li Y Y O", "tags": "01101001111001001110010101100011110000111111101110000111000000000011100122111121112121122122212112121221121221212121121212212222112211112122211211111111111111", "positions_angstrom": [[1.5, 6.109, 8.718], [7.8, 2.958, 14.786], [9.28, 7.855, 12.584], [9.453, 1.032, 5.391], [2.326, 4.804, 12.801], [4.208, 8.184, 6.396], [9.647, 2.476, 6.186], [2.772, 6.094, 13.706], [10.509, 7.418, 11.608], [5.989, 7.381, 11.681], [8.267, 4.441, 9.517], [3.072, 6.487, 8.585], [7.533, 4.379, 8.088], [10.137, 9.441, 14.641], [8.498, 3.562, 5.773], [2.8, 2.696, 7.71], [2.095, 1.452, 9.918], [0.884, 3.173, 11.462], [9.253, 6.945, 15.034], [9.347, 2.106, 7.749], [7.524, 4.675, 6.501], [0.753, 4.458, 12.425], [7.769, 8.031, 7.83], [3.278, 2.196, 12.21], [6.704, 9.218, 7.86], [10.449, 6.45, 8.935], [8.206, 3.036, 10.296], [3.265, 4.152, 5.626], [8.193, 6.123, 6.117], [9.105, 8.671, 5.59], [1.877, 1.86, 11.487], [2.041, 1.221, 16.774], [9.112, 0.598, 9.923], [8.022, 1.51, 10.836], [9.963, 10.041, 5.903], [0.976, 9.902, 5.383], [5.645, 8.907, 6.675], [2.952, 1.328, 8.575], [4.466, 10.013, 11.353], [1.228, 0.584, 12.191], [6.697, 5.865, 11.794], [4.487, 6.717, 11.456], [9.02, 8.318, 14.127], [3.893, 3.917, 15.291], [9.736, 5.018, 9.165], [2.338, 2.895, 6.154], [8.462, 1.284, 12.335], [3.674, 6.773, 10.084], [7.543, 5.53, 10.481], [3.351, 7.867, 7.749], [0.69, 3.065, 6.022], [9.98, 10.101, 7.525], [4.397, 5.188, 6.264], [5.291, 10.504, 10.076], [5.933, 9.215, 9.286], [5.152, 5.186, 11.66], [5.934, 4.643, 6.061], [2.359, 10.478, 5.998], [3.961, 5.355, 7.832], [3.424, 9.337, 5.576], [2.252, 0.192, 7.63], [2.692, 1.472, 5.404], [4.458, 0.77, 8.839], [8.807, 7.499, 6.723], [10.143, 7.243, 7.586], [4.354, 6.725, 5.649], [10.015, 7.524, 10.06], [0.284, 5.822, 11.711], [6.516, 1.014, 10.523], [9.003, 0.622, 8.306], [7.481, 0.161, 7.877], [1.166, 8.48, 11.782], [4.507, 4.749, 21.798], [5.657, 2.998, 22.223], [8.367, 8.258, 18.094], [8.565, 4.777, 14.614], [0.548, 6.451, 16.227], [3.032, 8.19, 18.111], [10.907, 3.008, 22.227], [4.335, 9.666, 17.601], [7.504, 1.04, 16.396], [2.349, 3.023, 18.48], [3.215, 3.006, 22.173], [7.36, 3.015, 18.313], [5.978, 4.75, 20.409], [9.704, 6.691, 17.775], [1.848, 4.939, 16.714], [5.977, 8.251, 20.406], [10.904, 10.007, 22.222], [8.798, 1.166, 17.999], [8.462, 10.005, 22.172], [8.504, 8.255, 20.215], [5.978, 1.253, 20.404], [10.16, 1.428, 16.059], [3.212, 10.003, 22.169], [2.056, 10.005, 18.631], [6.962, 8.305, 16.711], [3.256, 1.258, 20.214], [2.546, 3.041, 15.141], [3.255, 8.257, 20.21], [10.237, 4.19, 13.643], [5.654, 10.002, 22.219], [5.652, 6.5, 22.221], [1.513, 6.707, 14.446], [6.002, 10.071, 16.529], [1.843, 10.008, 20.696], [3.414, 1.046, 18.144], [8.506, 4.754, 20.217], [10.903, 6.504, 22.223], [4.547, 4.091, 16.807], [8.46, 6.508, 22.172], [1.517, 8.193, 16.724], [7.096, 3.002, 20.697], [0.947, 3.001, 16.78], [1.846, 3.008, 20.698], [4.34, 6.69, 17.756], [7.352, 6.418, 18.634], [8.507, 1.257, 20.216], [7.327, 10.113, 18.601], [8.464, 3.005, 22.174], [8.622, 4.816, 18.012], [4.505, 8.251, 21.795], [9.755, 8.255, 21.8], [6.42, 2.938, 16.34], [7.092, 6.502, 20.698], [9.758, 4.754, 21.801], [3.211, 6.507, 22.165], [4.51, 1.251, 21.798], [9.918, 4.581, 16.276], [0.908, 10.112, 16.199], [7.094, 10.003, 20.697], [0.727, 8.257, 20.41], [5.062, 2.978, 14.652], [9.967, 2.92, 18.223], [5.101, 1.516, 17.172], [7.314, 4.881, 16.409], [9.759, 1.257, 21.801], [3.277, 5.028, 18.139], [0.728, 1.26, 20.41], [3.256, 4.752, 20.212], [1.841, 6.506, 20.694], [1.954, 6.498, 18.675], [9.704, 9.832, 17.633], [0.726, 4.756, 20.408], [1.139, 9.572, 13.342], [3.55, 7.13, 12.71], [2.691, 9.464, 11.42], [5.981, 9.301, 13.134], [6.139, 6.543, 17.086], [7.421, 5.523, 13.161], [5.287, -0.137, 14.744], [3.895, 5.431, 14.683], [4.049, 3.804, 12.245], [2.204, 10.12, 14.743], [10.57, 10.167, 11.03], [8.645, 0.878, 14.386], [3.592, 1.098, 14.102], [7.71, 9.251, 14.128]]}, "run_times": ["melt and quench of 2 cells with the learned potential PET-MAD, 64 runs (158 atoms): 1,985 to 5,179 s each on 4 vCPUs (AMD EPYC, Intel Xeon).", "r²SCAN relaxation, 127 runs (158 atoms): 90 to 595 s each on 16 vCPUs (AMD EPYC, Intel Xeon).", "HSE06 single point, 4 runs (158 atoms): 403 to 1,016 s each on 16 vCPUs (AMD EPYC, Intel Xeon)."]}